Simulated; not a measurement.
{"formula": "Sr3CaHf4O12", "space_group": "Pm", "property": "large polarons", "method": {"name": "r²SCAN, by Fröhlich's model and Feynman's solution of it, from the band masses, the Born charges and the vibrations at Γ", "program": "dft", "known_error": "In our tests on six simple semiconductors and halides, the electrons' coupling lay within 20% of the value that follows from measurements in five (listed by Devreese, arXiv:cond-mat/0004497) and was half of it in CuCl (whose measured phonon we took from memory), and holes, edges of d or f bands and compounds of Pb, Bi or Po weren't tested."}, "notes": ["Spin–orbit coupling is left out. Where an edge is made of the levels of Hf, other than s levels, it can change that carrier's mass severalfold, and the other values change with the mass.", "Masses are in electron masses, at the polar phonons' energy from each band edge, and α is the Fröhlich coupling. The model leaves out short-range forces, which can trap a carrier whatever its α.", "The remaining notes are on the crystal's structure and ground state.", "The gap in r²SCAN is typically 20 to 30% too narrow, by our tests."], "structure": {"cell": {"a": 5.718, "b": 8.121, "c": 5.782, "beta": 90.16}, "sites": [["Sr", "1a", 0, 0, 0], ["Sr", "1a", 0.4846, 0, 0.507], ["Sr", "1b", 0.4981, 0.5, 0.4436], ["Ca", "1b", 0.9856, 0.5, 0.9306], ["Hf", "2c", 0.4928, 0.2525, 0.9738], ["Hf", "2c", 0.9938, 0.2519, 0.4712], ["O", "1a", 0.5635, 0, 0.9655], ["O", "1a", 0.9202, 0, 0.4485], ["O", "1b", 0.0655, 0.5, 0.5124], ["O", "1b", 0.3994, 0.5, 0.9856], ["O", "2c", 0.2092, 0.2093, 0.757], ["O", "2c", 0.2846, 0.2158, 0.2631], ["O", "2c", 0.7085, 0.2872, 0.6882], ["O", "2c", 0.7877, 0.3009, 0.1794]], "relaxed_in": "r²SCAN", "starting_structure": "a calculated one from the Materials Project"}, "values": {"electron_frohlich_coupling": 2.63, "electron_polaron_binding_meV": 192, "electron_polaron_mass_m_e": 1.3, "hole_frohlich_coupling": null, "hole_polaron_binding_meV": null, "hole_polaron_mass_m_e": null, "mean_longitudinal_polar_phonon_meV": 71}, "ground_state": {"method": "r²SCAN", "program": "dft", "energy_above_hull_meV_per_atom": 8, "magnetic_order": "none"}, "notes_on_the_results": {"notes": ["ε∞ is 4.08 and ε₀ is 29.7, and 1/ε∞ − 1/ε₀, as a mean over directions, is 0.211. The longitudinal polar modes that screen most lie between 50 and 88 meV.", "Electrons, at Γ: the conductivity mass is 0.73, and α uses ⟨√m⟩² = 0.77. Summed over the polar modes, α is 2.63, and with a mean phonon of 71 meV the length √(ħ/2mω) is 8.4 Å. The polaron is bound by 192 meV, and its mass is 1.3. With the band's anisotropy, the coupling adds to the polaron's mass, to first order, as α = 2.95 would in a round band. By direction and band, the masses run from about 0.53 to 2.7 or more, so one mass stands for them only roughly.", "Holes, at Γ: the conductivity mass is 4.2, and α uses ⟨√m⟩² = 4.0, over 2 bands. Summed over the polar modes, α is 6.00, and with a mean phonon of 71 meV the length √(ħ/2mω) is 3.7 Å. The polaron is bound by 473 meV, and its mass is 33. The bands' mixing, which is left out, would make the polaron heavier. By direction and band, the masses run from about 1.6 to 18 or more, so one mass stands for them only roughly. The polaron's binding and mass are unsure, since so strongly coupled a carrier may well trap itself and hop, which a large polaron's model doesn't describe. Many carriers would lie further from the edge than the band was followed, so the conductivity mass and the polaron's mass are rough. None of these numbers for the holes counts as a value, since in r²SCAN another valley, or a flat stretch of the band, lies within 0.05 eV of their edge, and the model leaves that out.", "Each band within 0.12 eV of an edge is calculated out to 0.4 Å⁻¹ from it, and interpolated smoothly between the calculated directions. The conductivity mass is from the carriers' mean squared speed in those bands, by Boltzmann's weights. Their kT is set to two fifths of the phonons' energy, so that a parabolic band's current would be carried at that energy.", "For the coupling and the range of masses, a band is taken as a parabola in each direction, which understates α and the polaron's mass where it flattens further out. Where it doesn't reach the phonons' energy, the parabola is fitted where it comes nearest to that, and is rough. In the coupling, a split-off band counts by its Boltzmann factor at 300 K, or is left out if it's over 0.04 eV away and flat in some direction. A polaron's mass is the conductivity mass times the factor that Feynman's whole solution gives for the ellipsoid that best fits its band."]}, "run_times": {"this_property": ["r²SCAN DFPT Γ-point phonons, permittivity and Born charges with their ground state (20 atoms, 36 k-points, further k-points of its own for the field's response): 1.8 min on 16 vCPUs (Intel Xeon).", "r²SCAN single point with band energies (20 atoms, 36 k-points, bands at 105 k-points): 55 s on 16 vCPUs (Intel Xeon).", "r²SCAN single point with band energies, 3 runs (20 atoms, 36 k-points): from 13 s (bands at 15 k-points) to 40 s (bands at 9 k-points) on 4 vCPUs, summing to 90 s.", "Together these used 49 vCPU-minutes."]}}